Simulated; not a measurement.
{"material": "amorphous Sn₄₂In₃₇Zn₂₁ oxide", "nominal_atomic_percent": {"In": 14.2, "O": 61.61, "Sn": 16.12, "Zn": 8.06}, "how_its_cells_were_made": "The learned potential PET-MAD-S 1.6 cooled 6 melts of about 99 atoms (starting temperature 3400 to 3700 K) at 75 to 230 K/ps, with its pressure corrected to DFT's, to 45% of their starting temperature, and then to 300 K in a few ps. VASP, in r²SCAN+rVV10 without spin, then relaxed each glass's atoms and volume at 0 K. Springs kept the hot anions from pairing. So fast a quench leaves more disorder than a real glass has, and the composition may really crystallise or unmix.", "cell": "Number 3 of 6. One cell's values scatter about the glass's.", "atoms_in_the_cell": {"In": 14, "O": 61, "Sn": 16, "Zn": 8}, "structure": {"method": "A learned potential's quench, last relaxed in r²SCAN+rVV10 by our DFT code.", "cubic_cell_side_angstrom": 10.778, "positions_angstrom": {"In": [[1.23, 0.51, 7.61], [6.64, 9.06, 0.88], [2.04, 1.77, 2.02], [8.17, 8.89, 8.97], [1.92, 7.06, 3.85], [1.52, 3.39, 5.22], [8.77, 5.4, 10.58], [7.47, 1.25, 9.73], [5.07, 9.76, 3.75], [6.9, 4.49, 7.92], [4.82, 1.96, 5.41], [10.16, 0.01, 1.33], [2.8, 9.22, 1.46], [1.04, 5.52, 8.16]], "O": [[0.76, 9.39, 0.09], [5.74, 0.53, 6.65], [9.09, 7.22, 4.79], [6.11, 2.61, 3.8], [7.97, 2.88, 8.62], [0.94, 8.61, 4.97], [8.53, 1.9, 5.78], [1.96, 3.87, 9.45], [8.14, 0.03, 8.16], [10.64, 6.63, 6.83], [6.91, 10.71, 4.3], [6.35, 8.16, 9.82], [0.67, 2.77, 3.36], [9.51, 3.61, 0.8], [10.69, 3.9, 6.43], [1.34, 4.44, 1.15], [8.07, 8.53, 6.88], [2.84, 10.06, 6.4], [5.18, 3.55, 6.96], [7.2, 7.37, 1.97], [9.73, 6.13, 1.68], [4.78, 8.75, 7.71], [5.88, 7.98, 4.49], [6.75, 2.16, 0.85], [5.82, 0.03, 1.92], [6.03, 4.88, 2.04], [1.04, 6.71, 10.11], [8.99, 4.37, 3.82], [3.2, 0.35, 0.88], [2.59, 7.19, 8.06], [6.91, 5.31, 9.81], [9.18, 7.47, 10.07], [9.12, 1.21, 2.75], [0.57, 1.55, 0.54], [5.73, 5.4, 4.53], [3.8, 2.78, 1.62], [1.15, 10.76, 2.77], [3.29, 1.65, 7.49], [0.66, 5.37, 4.14], [3.3, 8.06, 10.48], [10.15, 4.65, 9.15], [2.65, 4.52, 7.02], [9.7, 8.91, 2.07], [2.59, 10.38, 9.0], [3.55, 3.63, 4.7], [5.48, 0.31, 9.69], [7.89, 5.39, 6.36], [4.84, 8.42, 1.87], [3.08, 8.95, 3.59], [3.74, 0.69, 4.14], [1.55, 7.42, 1.81], [4.11, 5.57, 10.16], [3.57, 5.9, 2.48], [8.24, 10.35, 0.09], [10.76, 1.84, 8.58], [9.55, 10.26, 5.44], [1.03, 1.22, 5.56], [4.91, 2.94, 9.85], [0.24, 9.3, 7.89], [5.36, 6.11, 7.5], [3.31, 6.72, 5.3]], "Sn": [[10.57, 7.72, 0.73], [3.59, 3.37, 8.45], [1.99, 10.38, 4.58], [4.33, 5.19, 5.96], [4.83, 1.4, 0.53], [9.7, 5.38, 5.48], [10.52, 4.36, 2.45], [4.35, 10.67, 8.0], [10.1, 8.49, 6.17], [1.68, 8.59, 9.21], [2.56, 5.97, 0.63], [7.75, 0.06, 6.18], [5.48, 6.74, 2.87], [7.17, 1.29, 2.75], [4.7, 7.26, 9.09], [0.21, 3.12, 10.17]], "Zn": [[7.12, 4.28, 3.7], [8.74, 7.54, 3.01], [9.44, 2.59, 7.35], [9.99, 1.29, 4.54], [3.29, 8.19, 6.47], [5.67, 4.42, 0.21], [4.41, 4.01, 2.92], [7.06, 7.17, 5.82]]}}, "density": {"method": "The volume that VASP's r²SCAN+rVV10 gave after the learned potential's quench.", "known_error": "It was 4% from the measured density (root mean square) in 45 oxide glasses and dense films.", "g_per_cm3": 6.64}, "thermal_conductivity": {"method": "Calculated by the harmonic theory of Allen and Feldman, in r²SCAN+rVV10 without spin, by our plane-wave PAW DFT code. That relaxed the cell's atoms again at its volume, to 0.003 eV/Å, and found its force constants by perturbation theory, at 500 eV and Γ. They were interpolated to 4×4×4 wavevectors, with the long-ranged forces of the Born charges. A mode's diffusivity sums its couplings to the others by the heat flux, and we gave that sum's delta function a Gaussian's standard deviation of 1 meV, which is four spacings of the lower half of the modes. The modes have Bose–Einstein statistics, and the structure is frozen at every temperature. Anharmonicity, the long free paths of sound waves, any electrons' heat and a film's interfaces are left out.", "known_error": "It usually reads low, and it failed its check on films. For about 55 bulk oxide glasses at room temperature, it gave a median 0.8 of the measured value, and 0.65 to 1.1 for eight in ten. About a quarter of those were measured as diffusivities, which we multiplied by our own heat capacities. For 19 oxide and nitride films the median was 0.8 too, but that range was 0.5 to 1.6, and it predicted the changes between one laboratory's films no better than assuming none. In–Zn and In–Ga–Zn oxides read 0.45 to 0.75, and no oxide of Hf or Zr could be checked. Other temperatures are nearly unchecked, and the cold values can be much lower still, as Si₃N₄'s was at 100 K.", "at_300_k_w_per_m_k": 0.765, "along_x_y_and_z_at_300_k_w_per_m_k": [0.75, 0.755, 0.789], "by_temperature_w_per_m_k": {"100 K": 0.431, "150 K": 0.563, "200 K": 0.655, "250 K": 0.72, "300 K": 0.765, "400 K": 0.82, "500 K": 0.85, "600 K": 0.867}}, "dielectric_response": {"method": "Perturbation theory in r²SCAN+rVV10 by our DFT code, on a shifted 2×2×2 mesh, with the ions' part from the harmonic modes at Γ. One soft mode can dominate that part in a cell.", "known_error": "These weren't themselves checked against measurements. In 356 oxide cells both constants were a median 2% above those of a method in VASP, whose static constant erred by about 25% against measured oxides. That one was 1.6 to 1.8 times too high for five of nine films with much La or Zr, and only 0.4 to 0.6 of the four highest measured constants, those of Nb₂O₅, SrTa₂O₆, LaLuO₃ and a bismuth borate.", "electronic_dielectric_constant": 4.35, "static_dielectric_constant": 15.3, "mean_born_charges_e": {"In": 3.32, "O": -2.1, "Sn": 4.01, "Zn": 2.22}}, "notes_on_the_results": {"remarks": ["1 of the 6 melts showed Bragg peaks at first, and ended amorphous only when cooled again, faster."]}, "run_times": ["r²SCAN+rVV10 relaxation, perturbation theory with a field and Allen–Feldman sums in our DFT code (99 atoms): 697 s on 16 vCPUs (AMD EPYC)."]}